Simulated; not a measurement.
{"formula": "ZnV2O2F8", "space_group": "P-1", "property": "refractive index and optical absorption", "method": {"name": "r²SCAN+rVV10 by independent particles, moved to HSE06's gap, without excitons, local fields, phonons or spin–orbit coupling", "program": "dft", "known_error": "In our tests on 54 crystals with direct gaps over 1.2 eV, it missed the refractive index measured below the gap by 3% on average, while Abbe numbers were about a quarter too high, and absorption near the edge was often only half the measured."}, "notes": ["Local fields would lower the index and the absorption most for light polarised perpendicular to its layers. In our tests on four layered semiconductors, that index less the one within the layers was 0.2 to 0.6 too high, so a large birefringence may be half the real one, and a small one many times too small or of the wrong sign.", "The onsets share the error of HSE06's gap. In our tests on 35 oxides of early transition metals to which it gave over 4 eV, HSE06's gap was always wider than the measured one, mostly an edge of absorption, by 1.0 eV on average.", "The remaining notes are on the crystal's structure and ground state.", "In our tests on thirteen oxides of pentavalent V, the gap in r²SCAN was from 13% narrower than the measured one to 30% wider, and more often wider."], "caution": "The crystal's structure or ground state is in some doubt; see the notes after the results.", "values": {"refractive_index_at_long_wavelengths": 1.67, "electronic_permittivity": 2.79, "refractive_index_at_589_nm": 1.7, "refractive_index_at_589_nm_by_polarisation": {"at 32° from b": 1.63, "at 17° from a": 1.64, "nearly perpendicular to the ab plane": 1.82}, "birefringence_at_long_wavelengths": 0.179, "birefringence_at_589_nm": 0.187, "abbe_number": 35, "onset_of_direct_absorption_at_1_per_μm_eV": 5.37, "onset_above_band_gap_eV": 0.04, "onset_of_direct_absorption_at_10_per_μm_eV": 5.52, "direct_absorption_at_589_nm_per_μm": 0, "efficiency_of_an_ideal_solar_cell_0.5_μm_thick_by_direct_absorption_percent": 0.0}, "structure": {"cell": {"a": 5.179, "b": 5.351, "c": 6.692, "alpha": 78.01, "beta": 80.04, "gamma": 74.88}, "sites": [["Zn", "1a", 0, 0, 0], ["V", "2i", 0.3657, 0.3536, 0.2285], ["O", "2i", 0.3658, 0.301, 0.4651], ["F", "2i", 0.1, 0.6567, 0.1935], ["F", "2i", 0.1221, 0.1752, 0.195], ["F", "2i", 0.3702, 0.9283, 0.8461], ["F", "2i", 0.3895, 0.4503, 0.8652]], "relaxed_in": "r²SCAN+rVV10", "starting_structure": "a guess, made by putting other elements into another crystal's structure, and relaxing or resizing it with learned potentials"}, "ground_state": {"method": "r²SCAN+rVV10", "program": "dft", "energy_above_hull_meV_per_atom": 0, "magnetic_order": "none"}, "notes_on_the_results": {"notes": ["Every transition is moved up by 1.78 eV, which makes the least direct gap 5.36 eV, as in HSE06. The band gap in HSE06 is 5.33 eV, and without phonons nothing is absorbed between the two.", "The transition across r²SCAN+rVV10's least direct gap, at Γ, is weak: its Kane energy 2|p|²/m is 0.06 eV, as a mean over polarisations. The first transition at that point whose mean Kane energy is 1 eV or more lies 2.81 eV higher.", "Some polarisation reaches 1 per μm at 5.36 eV, and at 5.71 eV all of them do, a spread of 0.36 eV. The first polarisation lies at 42° from a and the last at 11° from c, 63° apart.", "Up to 12 eV, the mean ε₂, smoothed, has peaks of 0.94 at 5.8 eV, 5.7 at 7.1 eV, 2.9 at 8.1 eV and 3.6 at 9.6 eV.", "The remaining notes are on the crystal's structure and ground state.", "The crystal's relaxation moved far from the starting structure."]}, "run_times": {"this_property": ["HSE06 single point with band energies (13 atoms, 36 k-points, bands at 8 k-points): 20 s on 16 vCPUs (AMD EPYC).", "r²SCAN+rVV10 single point with independent-particle optics, 2 runs (13 atoms, 108 k-points): 13 s (1 k-point for the optics, 33 empty bands) and 66 s (49 empty bands) on 16 vCPUs (AMD EPYC).", "Together these used 26 vCPU-minutes."]}}